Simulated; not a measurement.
{"formula": "Mg4ZrN4", "space_group": "P-1", "property": "point defect", "of": {"defect": "Mg vacancy", "site": ["Mg", "2i", 0.2445, 0.9963, 0.0808]}, "method": {"name": "r²SCAN supercell at one k-point, searched from several starting structures in PBEsol, corrected for its size, and set against HSE06's band edges", "program": "VASP 6.6.1, with our DFT code for the band edges and the permittivity, and pydefect 0.10.1 for the correction"}, "notes": ["Only the nearest neighbours are listed, so longer bonds may be left out.", "The remaining notes are on the crystal's structure and ground state.", "The gap in r²SCAN is typically 20 to 30% too narrow, by our tests."], "caution": "Some of these results are doubtful; see the notes after them.", "structure": {"cell": {"a": 5.596, "b": 5.639, "c": 8.385, "alpha": 70.53, "beta": 81.18, "gamma": 67.37}, "sites": [["Mg", "2i", 0.2175, 0.3341, 0.2824], ["Mg", "2i", 0.2402, 0.5535, 0.9287], ["Mg", "2i", 0.2445, 0.9963, 0.0808], ["Mg", "2i", 0.2572, 0.7359, 0.5003], ["Zr", "2i", 0.2306, 0.1092, 0.7172], ["N", "2i", 0.0056, 0.0846, 0.3043], ["N", "2i", 0.0219, 0.3168, 0.8826], ["N", "2i", 0.3465, 0.3388, 0.4947], ["N", "2i", 0.4952, 0.8009, 0.8993]], "relaxed_in": "r²SCAN", "starting_structure": "a calculated one from the Materials Project"}, "values": {"stable_charges": null, "transition_levels": null, "formation_energy_with_fermi_level_at_valence_band_top_eV": null, "formation_energy_with_fermi_level_in_mid_gap_eV": null}, "ground_state": {"method": "r²SCAN", "program": "our DFT code", "energy_above_hull_meV_per_atom": 115, "magnetic_order": "none"}, "notes_on_the_results": {"notes": ["Charges from +4 to −2 were calculated, in a supercell of 72 atoms whose images lie 10.4 Å apart. There, at one mean-value k-point, away from Γ, VASP relaxed 54 defect structures with PBEsol, and then, with r²SCAN, the best at each charge that the defect held. A relaxation stops, often at its first step in the second functional, once it is predicted to gain under 4 meV more in the first or 8 meV in the second, and that gain is counted. One that runs out of steps may have up to 50 meV left. The size correction (after Kumagai and Oba) uses a static permittivity of 12.3 to 16.7 by axis. Of three sites it is on the one that is lowest at a charge of −2, by 0.06 and 0.28 eV in PBEsol. Its other charges were started only there, and on another site its levels may differ. Of the four sites that Mg has, only three were calculated.", "The band edges are HSE06's, by our DFT code, 2.4 eV apart. Aligned by the mean electrostatic potential, HSE06's valence-band top lies 0.59 eV below r²SCAN's, and its conduction-band bottom 0.04 eV below r²SCAN's, whose gap is 1.85 eV with the supercell's settings. Unless it is said below, a deep level stays put while those edges move, so its depth changes by that edge's shift.", "The defect's levels aren't settled, since at a charge of +4 the whole cell rearranged. Started from the same rearrangement, the perfect supercell gains nothing that matters in PBEsol, so the rearrangement is the defect's own, and reaches too far for this cell.", "The study goes on without counting those runs of the defect, so none of the numbers below is settled. As the Fermi level rises through the gap, the defect's charge goes from +4 to +3, then −1, then −2. (+4/+3) lies 0.64 eV above the valence-band top and 1.76 eV below the conduction-band bottom. (+3/−1) isn't settled: at a charge of 0, a further hole may well be held like the one before it, but this method can't show by how much. The charge of +3 may not be stable at all, since the state at a charge of 0 may lie lower. (−1/−2) lies 0.99 eV above the valence-band top and 1.41 eV below the conduction-band bottom: its hole traps itself on a pair of N that were 2.98 Å apart. That comes from the closed shell's own orbital, counted from the band edge, which avoids the self-interaction that spreads such a carrier. This level moves with that edge, so HSE06's shift is no part of its depth.", "At a charge of −2, its 4 nearest N (at first 2.12 to 2.22 Å away) move about 0.15 Å outwards. At a charge of +3, with one unpaired electron and 73% of the atoms' spin on two N, one N atom nearby moves 1.9 Å, and then has 1 N at 1.21 Å. At a charge of +4, one N atom nearby moves 2.0 Å, and then has 2 N at 1.32 to 1.35 Å. At a charge of −1 the defect has the trapped hole. It is shared by two N, which close from 2.98 to 2.77 Å and hold 35% and 29% of its orbital.", "Formation energy, not settled: 3.97 eV with the Fermi level in mid-gap (1.71 eV at the valence-band top and 1.56 eV at the conduction-band bottom), under the conditions of growth that favour the defect most, with a chemical potential, counted from the element at 0 K, of −0.85 eV for Mg, in equilibrium with N₂ gas at 1000 K and 1 bar and solid Mg₃N₂ from the Materials Project. Under the conditions that favour it least, it costs 0.85 eV more. These energies put the crystal 115 meV per atom above its competing phases of other formulas, so it is taken as level with them, which narrows the chemical potentials' range or fixes them.", "At a charge of −1 the defect can capture an electron from the conduction-band bottom, which frees 1.41 eV. Its luminescence isn't settled, since its levels aren't, so these numbers are only for information. The atoms then move, by 1.4 amu^½ Å in mass-weighted distance, and give 0.53 eV to phonons, so the emission peaks at 0.89 eV. Of that relaxation, 0.20 eV is the correction for the cell's size, mostly for the ions' polarisation beyond it. The motion and its forces are only those within the cell. By the forces that set off that motion, the phonons' mean energy is 62 meV, and so the Huang–Rhys factor is 8.5. That makes the band 0.43 eV wide at half its height in the cold, and 0.47 eV at 300 K. The two states' parabolas cross 0.37 eV up, which is the classical barrier to capture without light. Any error in HSE06's gap passes into these energies.", "At a charge of +4 at least one starting structure didn't settle, or rearranged the whole cell, and is left out. At a charge of 0 or above, the vacancy's holes can bond the anions around it in many ways. So further starting structures brought those anions together, or moved one towards the empty site. The most promising new structures, if any, were also relaxed in r²SCAN, and count where it finds them clearly lower. A still lower one isn't ruled out.", "These further numbers aren't settled. Another state at a charge of +4 isn't counted, since the whole cell rearranged. If it is counted, then by r²SCAN's own states, at +4, +3, +2, +1, 0 and −2, without the trapped one, (+4/−2) lies 0.93 eV above the valence-band top."], "on_the_method": {"known_error": "This sort of defect wasn't checked systematically, but donors' levels deeper than 0.1 eV were 0.4 eV from measured ones on average, and anion vacancies' 0.6 eV; formation energies were 0.5 eV off for Schottky and Frenkel pairs, nearly all in halides, and a like calculation of neutral oxygen vacancies was 0.8 eV off."}}, "run_times": {"this_property": ["Our DFT code, r²SCAN single point (18 atoms, 48 k-points): 8 s on 4 vCPUs (AMD EPYC 9R45).", "Our DFT code, HSE06 single point with band energies (18 atoms, 48 k-points, bands at 2 k-points): 1.9 min on 16 vCPUs (AMD EPYC).", "Our DFT code, r²SCAN single point with band energies (18 atoms, 90 k-points, bands at 4 k-points): 8 s on 16 vCPUs (AMD EPYC).", "Our DFT code, r²SCAN DFPT Γ-point phonons, permittivity and Born charges with their ground state (18 atoms, 75 k-points, further k-points of its own for the field's response): 71 s on 16 vCPUs (AMD EPYC).", "pydefect, finite-size charge corrections, 59 runs: 2 to 4 s each on 4 vCPUs, summing to 2.1 min.", "Its runs, timed or not, include those on the perfect crystal, and any on an element, but not those behind its hull of competing phases."]}}